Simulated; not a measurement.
{"fragment": "HCO", "formula": "CHO", "face": "Rh(111)", "about": "Part of a network of reactions for the thermal atomic layer deposition of Rh on itself. The slab was cut from the crystal at rev-vdW-DF2's lattice (a = 3.811 Å), and is 6.6 Å thick, with its lowest 50% of atoms held. In rev-vdW-DF2's tests of this slab with Cl, CO and an adatom, a finer k-mesh than the energies' moved an energy of adsorption by up to 0.01 eV (0.6%), a wider cell (where the site was the same) by 0.04 eV (2.1%), and more held layers by 0.06 eV (3.0%), where the percentages are of those energies' mean size. The clean slab has no moment in rev-vdW-DF2, but r²SCAN+rVV10 has a magnetic state that is 3 meV an atom lower, which isn't used.", "method": "Plane-wave PAW DFT. rev-vdW-DF2 made the structures and vibrations, from starts that learned potentials proposed, and r²SCAN+rVV10, optB88-vdW and RPBE are single points on those structures. optB88-vdW is close kin to rev-vdW-DF2, so their agreement shows little, and RPBE has no dispersion, so it binds large fragments too weakly. A star marks what is adsorbed. Each fragment is alone in its cell on a clean face, where a film that grows is crowded and rough. Energies are electronic, with no zero-point energy unless they say so. The slab is Rh64, with its lowest 32 atoms held, in a cell of 1.01 nm² by 22.5 Å, with a dipole correction. Its k-mesh is 2×2 shifted for structures and 3×3 shifted for energies, which are extrapolated from a Gaussian smearing of 0.2 eV. Each energy had a search for lower electronic states. rev-vdW-DF2's also tested for a magnet, and the other methods have spin only where it found one. Free molecules and solids were relaxed in rev-vdW-DF2 too, in cells and meshes of their own, and each method has one cutoff for them and the slab. Atoms count as bonded within 1.22 times the sum of their covalent radii plus 0.1 Å, and hollows of different stacking aren't told apart. Wavenumbers are with the slab held still, so by the reduced mass the stretch of a bond to one of its atoms is too low, by up to about half where that atom is much the lighter.", "search": "The learned potential PET-MAD relaxed 40 starts, which were made by docking it at random sites. It then tried 16 changes to the lowest. Another learned potential relaxed 48 more starts. DFT relaxed 3 of the proposed structures.", "known_errors": ["Against 9 binding energies of H, O and small molecules on Ru, Rh and Ir, derived from measurements, the mean absolute error was 0.33 eV (29% of the mean size) in rev-vdW-DF2, 0.49 (43%) in r²SCAN+rVV10, 0.33 (29%) in optB88-vdW and 0.29 (25%) in RPBE. In rev-vdW-DF2, all of them were too strong. RPBE's error is mostly that of NH₃ and two alkanes, which it binds too weakly or not at all. In rev-vdW-DF2, 7 differences between them of over 0.2 eV (0.61 on average) were 25% off, and 100% had the right sign. So rev-vdW-DF2 missed our pass mark (0.2 eV and 25%, with differences under 50% off and 85% right in sign). Trends between faces are barely tested. No measured case had a halogen, a precursor or a large ligand, or was on Mo or a compound.", "A random 75 early fragments were searched again, about three times as hard and from another seed. In rev-vdW-DF2 that found a state over 0.1 eV lower (3% of a mean formation energy) in 6 of them, by at most 0.8 eV. The larger ones among them had had about 50 to 65 starts on PET-MAD, where later ones have 112."], "first_starts_that_became_something_else_on_PET-MAD": {"CO* + H*": 11}, "formation_energy_eV": {"reaction": "CH4(g) + H2O(g) → HCO* + 2.5 H2(g)", "rev-vdW-DF2": 1.21, "r²SCAN+rVV10": 1.28, "optB88-vdW": 1.18, "RPBE": 1.91, "range": "0.73 eV, 52% of their mean size (0.10 eV without RPBE)", "signs": "agree"}, "in_rev-vdW-DF2": {"bonded": "C to 2 Rh; O to 1 Rh", "bonds_to_the_slab_Å": {"C1–Rh(s)": [2.08, 2.08], "O3–Rh(s)": [2.07]}, "own_bonds_Å": {"C1–H2": 1.11, "C1–O3": 1.29}, "bader_charge_e": -0.37, "bader_charges_e": {"C1": 0.51, "H2": 0.09, "O3": -0.97}, "work_function_eV": {"clean": 5.43, "with_it": 5.37}, "d_band_centre_of_the_bonded_atoms_when_clean_eV": -1.77, "largest_move_of_a_slab_atom_Å": 0.1, "wavenumbers_cm-1": "172 212 258 361 503 655 1151 1225 2877", "poses_and_their_eV_above_it_on_the_structures_mesh": [["C to 2 Rh; O to 1 Rh", 0.0], ["C to 1 Rh; O to 1 Rh", 0.05]], "structure_Å": "C1 0.00 0.00 1.63; H2 0.00 -0.73 2.47; O3 -0.01 1.25 1.97; Rh(s) -1.35 -0.38 0.10; Rh(s) 1.35 -0.38 0.10; Rh(s) 0.00 2.02 0.06"}, "doubts": ["Some of these results are doubtful; see the notes after them."], "notes_on_the_results": {"doubts": ["In DFT 1 of its 3 starts didn't stay whole, and the lowest of those became CO* + H*, so this minimum may be a high and short-lived one, whose energy is no guide to how strongly the face binds it."]}, "run_times": ["a search for a fragment's poses with the learned potential PET-MAD (67 atoms): 134 s on 16 vCPUs (AMD EPYC).", "relaxations with a learned potential, and not DFT (67 atoms): 7 s on one shared H100.", "rev-vdW-DF2 relaxation of a slab, 4 runs (64 to 67 atoms): 27 to 99 s each on 16 vCPUs (AMD EPYC).", "rev-vdW-DF2 single point on a slab, with a search for lower electronic states, 4 runs (64 to 67 atoms): 21 to 254 s each on 16 vCPUs (AMD EPYC).", "r²SCAN+rVV10 single point on a slab, with a search for lower electronic states, 2 runs (64 to 67 atoms): 103 to 124 s each on 16 vCPUs (AMD EPYC).", "optB88-vdW single point on a slab, with a search for lower electronic states, 2 runs (64 to 67 atoms): 43 to 47 s each on 16 vCPUs (AMD EPYC).", "RPBE single point on a slab, with a search for lower electronic states, 2 runs (64 to 67 atoms): 26 to 35 s each on 16 vCPUs (AMD EPYC).", "rev-vdW-DF2 force constants of an adsorbate by finite differences in the DFT code (67 atoms): 182 s on 16 vCPUs (AMD EPYC)."]}